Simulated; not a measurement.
{"formula": "Rh2VIn", "space_group": "I4/mmm", "property": "relaxed structure and formation energy", "method": {"name": "r²SCAN", "program": "dft", "known_error": "On magnetic metals in our tests, it missed measured formation enthalpies by 0.08 eV per atom and volumes by 2% on average. Its competing phases and elements may have used any of our builds. Put on one zero, their energies agreed within 0.13 meV per atom in nine of ten, but about one magnetic run in fifty ended in another state."}, "notes": ["A learned potential took the relaxation's first steps, and DFT finished it. No distortion of lower symmetry was looked for, except any that an order of spins or orbitals brings, so the crystal may be unstable against one.", "The hull is built from a list of measured and predicted phases of these elements, in the same method. Most of those were relaxed by a learned potential and then loosely by DFT, which in a few left the potential's cell as it was.", "In our tests the cohesive energies of 22 transition metals missed by 0.4 eV per atom on average, and a compound carries its elements' errors in proportion.", "The states at the Fermi level are averaged over about 0.1 eV.", "A non-collinear magnetic order, of which none was calculated, may be lower.", "r²SCAN can give a metal moments that are too large, or that the real one lacks, and can choose the wrong order."], "values": {"formation_energy_eV_per_atom": -0.425, "energy_above_hull_meV_per_atom": 54, "cohesive_energy_eV_per_atom": 4.91, "band_gap_eV": 0.0, "states_at_fermi_level_per_eV_per_atom": 0.54, "unenhanced_sommerfeld_coefficient_mJ_per_K2_per_mol_of_atoms": 1.28, "density_g_per_cm3": 10.22, "volume_Å3_per_atom": 15.1, "magnetic_order": "antiferromagnetic", "kind_of_order_is_decided_in_this_method": true, "net_moment_μB_per_formula_unit": 0.0, "dimensions_of_bonding": 3, "is_polar": false, "nearest_neighbours_Å": {"Rh–In": 2.72, "Rh–V": 2.72}, "neighbours": {"Rh": "4 V at 2.72 Å, 4 In at 2.72 Å and 4 Rh at 2.92 Å [cuboctahedron]", "V": "8 Rh at 2.72 Å and 4 In at 2.92 Å [cuboctahedron]", "In": "8 Rh at 2.72 Å and 4 V at 2.92 Å [cuboctahedron]"}, "lowest_mixture_of_other_formulas": [{"formula": "RhIn", "space_group": "Pm-3m", "share_of_atoms": 0.5, "formation_energy_eV_per_atom": -0.515, "structure_is_from": "the Materials Project"}, {"formula": "VRh", "space_group": "Cmmm", "share_of_atoms": 0.5, "formation_energy_eV_per_atom": -0.442, "structure_is_from": "the Materials Project"}], "energy_above_that_mixture_meV_per_atom": 54}, "structure": {"cell": {"a": 4.135, "c": 7.064}, "sites": [["Rh", "4d", 0, 0.5, 0.25], ["V", "2a", 0, 0, 0], ["In", "2b", 0, 0, 0.5]], "relaxed_in": "r²SCAN", "before_relaxation": {"source": "a calculated one from the Alexandria database", "space_group": "I4/mmm", "cell": {"a": 4.093, "c": 7.313}, "sites": [["Rh", "4d", 0, 0.5, 0.25], ["V", "2a", 0, 0, 0], ["In", "2b", 0, 0, 0.5]]}}, "notes_on_the_results": {"notes": ["The formation energy is relative to fcc Rh, bcc V and tetragonal In.", "Another structure of this formula, one built by analogy with a form of Rh₂MnIn, in space group Fm-3m, lies 19 meV per atom above the crystal."]}, "run_times": {"relaxation_and_ground_state": ["The learned potential PET-OMat, first guess at the structure, which DFT may not use (4 atoms): 8 s on 4 vCPUs (Intel Xeon).", "r²SCAN single point, 9 runs: from 7 s (4 atoms, 144 k-points, spin-polarised) to 42 s (16 atoms, 144 k-points, spin-polarised, light settings) on 4 vCPUs (Intel Xeon), summing to 3.0 min.", "r²SCAN single point, 4 runs (spin-polarised): from 21 s (16 atoms, 144 k-points, light settings) to 47 s (16 atoms, 864 k-points) on 16 vCPUs (Intel Xeon), summing to 2.3 min.", "r²SCAN relaxation (4 atoms, 600 k-points, spin-polarised, 5 steps): 20 s on 4 vCPUs (Intel Xeon).", "r²SCAN relaxation, 3 runs (spin-polarised): from 18 s (16 atoms, 168 k-points, 4 steps) to 55 s (8 atoms, 1,728 k-points, 5 steps) on 16 vCPUs (Intel Xeon), summing to 1.7 min.", "r²SCAN single point with band energies (16 atoms, 864 k-points, bands at 186 k-points, spin-polarised): 83 s on 16 vCPUs (Intel Xeon).", "Together these used 1.7 vCPU-hours."]}}